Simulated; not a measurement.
{"formula": "MgO", "crystal": "MgO", "space_group": "Fm-3m", "property": "how much a point defect lowers the lattice thermal conductivity", "of": {"defect": "a vacancy on O's site", "site": "4b (0.5, 0.5, 0.5)", "charge": 2, "unpaired_electrons": 0, "masses_amu": {"O": 16.0}, "1e20_per_cm3_as_percent_of_the_atoms": 0.092}, "series": ["Defects on O's site in MgO, at a charge of +2, as scatterers of heat", "A vacancy on O's site in MgO, at each charge, as a scatterer of heat", "A vacancy on O's site in different crystals, at a charge of +2, as a scatterer of heat"], "method": {"programs": "VASP 6.6.1 for the forces, phono3py 4.13 for three-phonon scattering and the Boltzmann equation, FourPhonon 1.3 for four-phonon scattering, and our own scripts for the sum over the three lowest branches, isotope scattering (by Tamura's formula), relaxations, force constants and T-matrix", "steps": ["The defect was relaxed in r²SCAN from only 3 starting structures, which ended within 0.01 eV of each other, and the lowest was kept, so a lower structure may have been missed. Its charge and spin were chosen to give a closed shell, and we haven't checked that this charge is the stable one at any Fermi level.", "It was relaxed in r²SCAN in supercells of 64 and 216 sites, and from r²SCAN's structure in HSE06 and in PBEsol in 64, each at that method's own lattice constants, in a uniform background charge. Since one k-point can distort a defect in the small supercell, r²SCAN relaxed it there with 4 symmetric ones, and the force that one alone then leaves was taken out of the other two methods' relaxations. Its distances and stretching constants are given for the large supercell in r²SCAN, and for the small one in the other two.", "In each of those, force constants were calculated for the first neighbours of the vacant site, and for any far-moved or spin-bearing atoms and their neighbours, by moves of ±0.02 Å, with symmetry used for equivalent atoms. In r²SCAN's small supercell that was done for the nearest 18 atoms, out to about the second neighbours, and every method takes the outer ones' part from there. HSE06 and PBEsol take the change from the small supercell to the large one from r²SCAN. Further out, to about 8 Å, the change in the force constants comes from the defect's strain and the pure crystal's third-order constants.", "Each phonon's rate of scattering is the T-matrix's, which holds to all orders for one defect in an endless crystal (after Mingo and others, 2010). It's averaged over the defect's orientations, multiplied by the concentration, and added to the phonon's other rates. A rate that is given for a frequency is a weighted mean over the phonons within about 12% of it, each scaled to it as the fourth power (or within about 20% and as the square, for the pure crystal's). So near a sharp resonance it can be far from the rate at that very frequency. Mass and bonds interfere, so their separate parts don't add up to the whole. A resonance here is a frequency at which one scattering channel's phase shift rises through an odd multiple of π/2, where that channel scatters as strongly as it can. It may be sharp or very broad, and is counted only if the shift goes on by at least 0.1π before it falls back. The shifts are found with the crystal's spectrum smoothed over about 0.2% of its highest frequency, so a resonance that needs a sharper feature of that spectrum, such as a flat band's edge, isn't counted. In 200 tests on coarser grids of frequencies and wavevectors, 96% gave the same result within 3%. In the others the lowest resonance moved by up to 60%, or was found on only one grid.", "The pure crystal was relaxed in each method, at 0 K and with no thermal expansion. HSE06's was relaxed in r²SCAN with the hybrid's change in the forces and stress added, as found in a supercell of 64 atoms.", "Its harmonic force constants come from moving each atom by ±0.02 Å, in r²SCAN in a supercell of 216 atoms. HSE06's and PBEsol's are those, plus the method's own difference from r²SCAN in 64 atoms. Each supercell has one k-point, away from Γ, and a cutoff of 420 eV. The dipoles' long-range part has VASP's Born charges in PBEsol, and the electronic permittivity in r²SCAN from our DFT code. It's multiplied by 1.01 in HSE06 and 0.92 in PBEsol, as fitted to their distant force constants.", "Its third- and fourth-order constants were fitted to the forces in small, randomly shaken supercells, in r²SCAN and in PBEsol. HSE06 has no fit of its own. It takes r²SCAN's, with the third order multiplied by 0.98, the ratio of the two methods' cubic forces in one shaken supercell.", "The conductivity is the lattice's alone, with three-phonon, four-phonon and natural isotope scattering, and is a mean over directions unless one is named. Relaxation times were summed over a mesh of 29,791 wavevectors, except in the three lowest branches, which our own script summed over 6,000 distinct ones that crowd towards Γ. There the three- and four-phonon rates are interpolated, with the three-phonon ones near Γ calculated on meshes two and four times as fine. For longer waves than were calculated, both are taken to fall as the square of the frequency. What the full solution of the Boltzmann equation adds to the relaxation times' result was taken from a mesh of 9,261 wavevectors, and the tunnelling between branches was added."], "known_error": "This method missed our pass mark against measurements at 300 K. For 11 impurities that give few free carriers, r²SCAN's added thermal resistivity is typically off by a factor of 1.6, either way, where the mark was 1.5. The worst three are off by 2.5 to 3, and the conductivity itself typically by 22%. Of 21 pairs of their samples that differ clearly, 15 are in the right order. A twelfth impurity gave no result. No oxide is in that check. It's much worse for dopants that give free carriers. For five in Si, 3C-SiC and GaN, the measured added resistivity is typically four times r²SCAN's, and can be far more, probably because the carriers' own scattering is left out. So these values aren't those of a crystal with that many free carriers. The change in the force constants is cut off beyond the nearest atoms, in every method alike. Against r²SCAN's own forces for a frozen sound wave, on ten dopants, that put the bonds' part of the scattering off by about 10% in the middle of the acoustic band, and by a typical factor of 1.5 (2.7 at worst) at the lowest frequencies tested, either way. Against published calculations of 12 defects, r²SCAN's added resistivity is within 40% for nine. For three shallow dopants it's about two to four times smaller than theirs, which we haven't explained."}, "results": {"r²SCAN": {"mean_conductivity_at_300_K_without_free_carriers_W_per_m_K": {"pure": 50.4, "1e17 per cm³": 50.3, "1e18 per cm³": 50.2, "1e19 per cm³": 48.8, "1e20 per cm³": 39.3, "1e21 per cm³": 19.1}, "defects_per_cm3_that_lower_it_by": {"a tenth": 3.6e+19, "half": 4.9e+20}, "with_1e20_defects_per_cm3": {"fall_at_300_K_percent": 22, "added_thermal_resistivity_at_300_K_m_K_per_kW": 5.6, "other_conductivities_W_per_m_K": {"at 200 K": {"pure": 81.8, "with_defects": 57.6}, "at 400 K": {"pure": 36.0, "with_defects": 30.0}, "at 600 K": {"pure": 22.3, "with_defects": 19.9}, "with boundaries that limit free paths to 20 nm, at 300 K": {"pure": 19.7, "with_defects": 16.5}, "with boundaries that limit free paths to 100 nm, at 300 K": {"pure": 32.9, "with_defects": 25.7}, "with boundaries that limit free paths to 1000 nm, at 300 K": {"pure": 44.2, "with_defects": 33.9}}, "below_which_half_of_the_heat_is_carried_by_relaxation_times_at_300_K": {"frequency_THz": {"pure": 6.9}, "free_path_nm": {"pure": 33}}, "mean_scattering_rates_of_phonons_at_300_K_per_ns": {"2 THz": {"by_the_defects": 1.3, "in_the_pure_crystal": 55}, "3 THz": {"by_the_defects": 6.1, "in_the_pure_crystal": 140}, "4 THz": {"by_the_defects": 15, "in_the_pure_crystal": 300}, "6 THz": {"by_the_defects": 48, "in_the_pure_crystal": 330}, "8 THz": {"by_the_defects": 160, "in_the_pure_crystal": 370}, "12 THz": {"by_the_defects": 170, "in_the_pure_crystal": 540}}}, "lowest_resonance": {"frequency_THz": 9.9}, "the_neighbours_of_the_empty_site": [{"to": "6 Mg", "distance_Å": 2.29}], "O's_neighbours_in_the_pure_crystal": [{"to": "6 Mg", "distance_Å": 2.1, "stretching_constant_eV_per_Å2": 1.4}]}, "HSE06": {"mean_conductivity_at_300_K_without_free_carriers_W_per_m_K": {"pure": 51.2, "1e17 per cm³": 51.2, "1e18 per cm³": 51.1, "1e19 per cm³": 49.6, "1e20 per cm³": 40.0, "1e21 per cm³": 19.5}, "defects_per_cm3_that_lower_it_by": {"a tenth": 3.6e+19, "half": 5e+20}, "with_1e20_defects_per_cm3": {"fall_at_300_K_percent": 22, "added_thermal_resistivity_at_300_K_m_K_per_kW": 5.5, "other_conductivities_W_per_m_K": {"at 200 K": {"pure": 83.3, "with_defects": 58.8}, "at 400 K": {"pure": 36.7, "with_defects": 30.6}, "at 600 K": {"pure": 22.6, "with_defects": 20.2}, "with boundaries that limit free paths to 20 nm, at 300 K": {"pure": 19.8, "with_defects": 16.6}, "with boundaries that limit free paths to 100 nm, at 300 K": {"pure": 33.2, "with_defects": 25.9}, "with boundaries that limit free paths to 1000 nm, at 300 K": {"pure": 44.8, "with_defects": 34.3}}, "below_which_half_of_the_heat_is_carried_by_relaxation_times_at_300_K": {"frequency_THz": {"pure": 6.8}, "free_path_nm": {"pure": 34}}, "mean_scattering_rates_of_phonons_at_300_K_per_ns": {"2 THz": {"by_the_defects": 1.4, "in_the_pure_crystal": 53}, "3 THz": {"by_the_defects": 6.3, "in_the_pure_crystal": 130}, "4 THz": {"by_the_defects": 15, "in_the_pure_crystal": 290}, "6 THz": {"by_the_defects": 49, "in_the_pure_crystal": 330}, "8 THz": {"by_the_defects": 160, "in_the_pure_crystal": 370}, "12 THz": {"by_the_defects": 170, "in_the_pure_crystal": 540}}}, "lowest_resonance": {"frequency_THz": 9.8}, "the_neighbours_of_the_empty_site": [{"to": "6 Mg", "distance_Å": 2.27}], "O's_neighbours_in_the_pure_crystal": [{"to": "6 Mg", "distance_Å": 2.1, "stretching_constant_eV_per_Å2": 1.3}]}, "PBEsol": {"mean_conductivity_at_300_K_without_free_carriers_W_per_m_K": {"pure": 50.5, "1e17 per cm³": 50.5, "1e18 per cm³": 50.4, "1e19 per cm³": 48.8, "1e20 per cm³": 38.6, "1e21 per cm³": 18.1}, "defects_per_cm3_that_lower_it_by": {"a tenth": 3.2e+19, "half": 4.4e+20}, "with_1e20_defects_per_cm3": {"fall_at_300_K_percent": 24, "added_thermal_resistivity_at_300_K_m_K_per_kW": 6.1, "other_conductivities_W_per_m_K": {"at 200 K": {"pure": 81.1, "with_defects": 55.5}, "at 400 K": {"pure": 36.2, "with_defects": 29.6}, "at 600 K": {"pure": 22.3, "with_defects": 19.7}, "with boundaries that limit free paths to 20 nm, at 300 K": {"pure": 20.0, "with_defects": 16.6}, "with boundaries that limit free paths to 100 nm, at 300 K": {"pure": 33.5, "with_defects": 25.6}, "with boundaries that limit free paths to 1000 nm, at 300 K": {"pure": 44.8, "with_defects": 33.6}}, "below_which_half_of_the_heat_is_carried_by_relaxation_times_at_300_K": {"frequency_THz": {"pure": 6.9}, "free_path_nm": {"pure": 30}}, "mean_scattering_rates_of_phonons_at_300_K_per_ns": {"2 THz": {"by_the_defects": 1.6, "in_the_pure_crystal": 55}, "3 THz": {"by_the_defects": 7.4, "in_the_pure_crystal": 150}, "4 THz": {"by_the_defects": 17, "in_the_pure_crystal": 290}, "6 THz": {"by_the_defects": 58, "in_the_pure_crystal": 310}, "8 THz": {"by_the_defects": 150, "in_the_pure_crystal": 350}, "12 THz": {"by_the_defects": 170, "in_the_pure_crystal": 550}}}, "lowest_resonance": {"frequency_THz": 9.6}, "the_neighbours_of_the_empty_site": [{"to": "6 Mg", "distance_Å": 2.27}], "O's_neighbours_in_the_pure_crystal": [{"to": "6 Mg", "distance_Å": 2.1, "stretching_constant_eV_per_Å2": 1.3}]}}, "agreement": "At 300 K, 1e20 of these defects per cm³ lower the mean conductivity by 22% in r²SCAN, 22% in HSE06 and 24% in PBEsol. So the methods agree closely on the added resistivity, whose largest value is 1.12 times the smallest. The lowest resonance is at 9.9 THz in r²SCAN, 9.8 THz in HSE06 and 9.6 THz in PBEsol.", "structure": {"host": {"cell_in_Å": {"r²SCAN": {"a": 4.193}, "HSE06": {"a": 4.197}, "PBEsol": {"a": 4.208}}, "sites_in_r²SCAN": [["Mg", "4a", 0.0, 0.0, 0.0], ["O", "4b", 0.5, 0.5, 0.5]], "starting_structure": "a measured one from the Crystallography Open Database"}, "nearby_atoms_in_r²SCAN_in_Å_from_the_empty_site_with_x_along_a_and_y_in_the_plane_of_a_and_b": [["Mg", 0.0, 0.0, -2.29], ["Mg", 0.0, -2.29, 0.0], ["Mg", 2.29, 0.0, 0.0], ["Mg", 0.0, 0.0, 2.29], ["Mg", -2.29, 0.0, 0.0], ["Mg", 0.0, 2.29, 0.0], ["O", 2.04, 2.04, 0.0], ["O", -2.04, -2.04, 0.0], ["O", -2.04, 0.0, -2.04], ["O", 0.0, 2.04, -2.04], ["O", 2.04, 0.0, 2.04], ["O", 0.0, -2.04, 2.04], ["O", 2.04, -2.04, 0.0], ["O", 0.0, -2.04, -2.04], ["O", 2.04, 0.0, -2.04], ["O", -2.04, 2.04, 0.0], ["O", -2.04, 0.0, 2.04], ["O", 0.0, 2.04, 2.04]]}, "notes": {"on all the methods": ["These values are for this defect alone, spread at random, with no clusters or precipitates. The higher concentrations may be far more than the crystal can dissolve.", "A charged defect comes with free carriers or with other defects that balance its charge, and their own scattering is left out, as is any heat that carriers conduct. For a shallow dopant, the free carriers can scatter more than the dopant does.", "The charge's pull on the ions is included only within the supercell. In 16 tests in r²SCAN, carrying it on to 11 Å by Coulomb's law typically raised the added resistivity by about 10% (from −4 to +21%), so it's probably a little low here, unless other charges screen that pull. The rates at the lowest frequencies typically rose by half, and at most nearly threefold, while some others fell. In 56 more tests it moved the lowest resonance by over 10% in about a tenth, and at most by a factor of two.", "Spin–orbit coupling is left out.", "In r²SCAN, the added resistivity at 1e20 per cm³ changes by 0.77% without the finest mesh of wavevectors, by relaxation times, and by 2.4% if the second neighbours' own force constants come from the strain alone.", "The pure crystal's own force constants and scattering rates were calculated once beforehand, in 138 core-hours, which the runs below leave out.", "VASP prints its BRMIX warning once in a charged cell's first, rough run, since that starts from neutral atoms' density. That one is harmless."]}, "run_times": ["r²SCAN relaxation in VASP, 4 runs (63 to 215 atoms): 257 to 1,490 s each on 32 vCPUs (AMD EPYC).", "r²SCAN relaxation in VASP (63 atoms): 35 s on 16 vCPUs (Intel Xeon).", "r²SCAN force constants in VASP (63 atoms): 408 s on 16 vCPUs (AMD EPYC).", "the change in the force constants, and the supercell's stability, 4 runs: 1 to 3 s each on 4 vCPUs (AMD EPYC, Intel Xeon).", "r²SCAN force constants in VASP (215 atoms): 1,065 s on 32 vCPUs (Intel Xeon).", "the T-matrix, and the Boltzmann equation in phono3py, 3 runs: 260 to 411 s each on 16 vCPUs (AMD EPYC, Intel Xeon).", "the scattering's phase shifts, for any resonances, 3 runs: 59 to 76 s each on 16 vCPUs (AMD EPYC, Intel Xeon).", "HSE06 relaxation in VASP (63 atoms): 234 s on 16 vCPUs (Intel Xeon).", "HSE06 force constants in VASP (63 atoms): 545 s on 16 vCPUs (AMD EPYC).", "PBEsol relaxation in VASP (63 atoms): 42 s on 16 vCPUs (Intel Xeon).", "PBEsol force constants in VASP (63 atoms): 69 s on 16 vCPUs (AMD EPYC)."]}